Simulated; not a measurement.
{"formula": "Fe2Cr3O12", "space_group": "P-1", "property": "Bader charges", "method": {"name": "r²SCAN+U (U = 2.5 eV on Fe and 1 eV on Cr), with Bader's analysis of the density", "program": "our DFT code", "known_error": "In our tests on over 100 crystals, our DFT code's and VASP's mean charges of an element differed by 0.01 e in the median, and by about 0.3 e at most, in perchlorates, where our DFT code's match a calculation with all the electrons."}, "notes": ["Sites are numbered by element in the order of the structure's list, and are given only where an element's atoms differ by 0.05 e or more.", "A Bader charge is not an oxidation state: in a salt it's usually smaller, and in an alloy it also counts how the atoms share the space.", "Our own script averages the atoms' charges, and gives any maximum of the density on a bond between two like atoms of a non-metal or metalloid to those atoms.", "The remaining notes are on the crystal's structure and ground state.", "In our tests on oxides, the gap in r²SCAN with a U missed measured ones by 0.5 eV on average, and was about as often too wide as too narrow.", "r²SCAN+U can choose the wrong magnetic order, or give one to a crystal that really has none."], "structure": {"cell": {"a": 6.588, "b": 8.327, "c": 9.811, "alpha": 108.18, "beta": 104.91, "gamma": 103.09}, "sites": [["Fe", "2i", 0.0548, 0.2095, 0.0165], ["Fe", "2i", 0.3708, 0.9553, 0.6082], ["Cr", "2i", 0.1254, 0.1115, 0.3406], ["Cr", "2i", 0.2184, 0.6603, 0.2551], ["Cr", "2i", 0.3992, 0.742, 0.8679], ["O", "2i", 0.0162, 0.6992, 0.1449], ["O", "2i", 0.0834, 0.0548, 0.1507], ["O", "2i", 0.1006, 0.9934, 0.6398], ["O", "2i", 0.1782, 0.3174, 0.4166], ["O", "2i", 0.1935, 0.4477, 0.1858], ["O", "2i", 0.2144, 0.7203, 0.4304], ["O", "2i", 0.2347, 0.804, 0.9613], ["O", "2i", 0.2965, 0.5362, 0.766], ["O", "2i", 0.3383, 0.0525, 0.4298], ["O", "2i", 0.3465, 0.2104, 0.0096], ["O", "2i", 0.4226, 0.8547, 0.7546], ["O", "2i", 0.4555, 0.7829, 0.261]], "relaxed_in": "r²SCAN+U (U = 2.5 eV on Fe and 1 eV on Cr)", "starting_structure": "a calculated one from the Materials Project"}, "values": {"mean_charges_e": {"Fe": 2.01, "Cr": 2.22, "O": -0.89}, "charges_of_unlike_sites_e": {"O1": -0.93, "O2": -1.03, "O3": -0.89, "O4": -0.6, "O5": -0.9, "O6": -0.88, "O7": -0.95, "O8": -0.65, "O9": -1.08, "O10": -0.94, "O11": -0.98, "O12": -0.87}, "mean_basin_volumes_Å3": {"Fe": 7.6, "Cr": 7.2, "O": 15.7}}, "ground_state": {"method": "r²SCAN+U", "program": "our DFT code", "energy_above_hull_meV_per_atom": 25, "magnetic_order": "antiferromagnetic"}, "notes_on_the_results": {"notes": ["The basins leave out 3% of the cell, where the density is under 0.001 electrons per bohr³.", "The remaining notes are on the crystal's structure and ground state.", "The crystal lies 25 meV per atom above another structure of this formula, one from the Materials Project in space group Pbcn."]}, "run_times": {"this_property": ["Our DFT code, r²SCAN+U single point with Bader charges (34 atoms, 96 k-points, spin-polarised): 1.8 min on 16 vCPUs (AMD EPYC)."]}}